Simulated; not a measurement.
{"formula": "LuPd", "space_group": "Pm-3m", "property": "relaxed structure and ground state", "method": {"name": "vdW-DF-cx", "program": "VASP 6.6.1", "in_general": "The crystal is relaxed with density functional theory in VASP, a plane-wave PAW code, using vdW-DF-cx, a nonlocal van der Waals functional, with spin. DFT starts from a learned potential's guess (PET-MAD or PET-OMat) where that lies near the starting structure, and from the starting structure too where the guess goes far. A few collinear magnetic orders are tried wherever a moment survives, and the relaxation keeps the starting symmetry unless such an order lowers it. All this is at 0 K, for perfectly ordered crystals, without zero-point energy, spin–orbit coupling or a Hubbard U. VASP gives the energies, forces and stresses, and our own optimiser moves the atoms and the cell, with the stress corrected for the finite cutoff."}, "values": {"volume_Å3_per_atom": 19.54, "density_g_per_cm3": 11.95, "formation_energy_eV_per_atom": -0.92, "band_gap_eV": 0.0, "magnetic_order": "none"}, "structure": {"cell": {"a": 3.394}, "sites": [["Lu", "1a", 0, 0, 0], ["Pd", "1b", 0.5, 0.5, 0.5]], "relaxed_in": "vdW-DF-cx", "starting_structure": "a measured one from the Crystallography Open Database", "before_relaxation": {"space_group": "Pm-3m", "cell": {"a": 3.422}, "sites": [["Lu", "1a", 0, 0, 0], ["Pd", "1b", 0.5, 0.5, 0.5]]}}, "measured": ["Measured at an unlisted temperature: a = 3.422 Å (Walter and Wohlleben, Physical Review B 35, 3576, 1987; COD 1523057). The relaxed volume is 2.4% smaller."], "notes_on_the_results": {"notes": ["Relaxed LuPd: space group Pm-3m, 2 atoms in the primitive cell, 19.54 Å³ per atom, 11.95 g/cm³", "Neighbours: Lu has 8 Pd at 2.94 Å and 6 Lu at 3.39 Å. Pd has 8 Lu at 2.94 Å and 6 Pd at 3.39 Å.", "Formation energy: −0.920 eV per atom, from hcp Lu (space group P6_3/mmc) and fcc Pd (space group Fm-3m).", "Magnetism: no moments. No lower state came from starting with parallel spins.", "Band gap (vdW-DF-cx): none, so it is a metal. The density of states at the Fermi level, averaged over about 0.1 eV, is 0.56 per eV per atom."]}, "run_times": {"this_calculation": ["VASP, vdW-DF-cx single point, 3 runs (2 atoms, light settings): from 14 s (11×11×11 k-mesh) to 20 s (11×11×11 k-mesh, spin-polarised) on 16 vCPUs (AMD EPYC), summing to 52 s.", "The learned potential PET-OMat, finite-difference Hessian to precondition DFT's relaxation, 2 runs (2 atoms): 7 to 8 s each on 4 vCPUs (AMD EPYC).", "VASP, vdW-DF-cx relaxation, 2 runs (2 atoms, 3 steps): 45 s (1,372 k-points) and 62 s (2,916 k-points) on 16 vCPUs (AMD EPYC).", "VASP, vdW-DF-cx single point with band energies (2 atoms, 1,024 k-points, bands at 118 k-points): 40 s on 16 vCPUs (AMD EPYC).", "Together these used 54 vCPU-minutes."]}}